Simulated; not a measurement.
{"formula": "InAl3P4", "space_group": "P-43m", "property": "point defect", "of": {"defect": "Si on Al's site"}, "method": {"name": "HSE06 supercell at one k-point, with the atoms relaxed from where r²SCAN left them after a search in PBEsol, and corrected for its size, with r²SCAN's changes of energy in a larger supercell of 96 atoms", "program": "VASP 6.6.1, with our DFT code for the band gap and the permittivities, and pydefect 0.10.1 for the correction", "known_error": "Twenty donors' levels were 0.13 eV from measured ones on average, but the eight deeper than 0.1 eV were 0.3 off and the worst 1.2; those tests had no larger supercell and no relaxation in the hybrid."}, "notes": ["Charges from +1 to −1 were calculated, in a supercell of 48 atoms whose images lie 9.7 Å apart. There, at one mean-value k-point, away from Γ, VASP relaxed nine defect structures with PBEsol, and then, with r²SCAN, the best at each charge that the defect held. A relaxation stops, often at its first step in the second functional, once it is predicted to gain under 4 meV more in the first or 8 meV in the second, and that gain is counted. One that runs out of steps may have up to 50 meV left. The size correction (after Kumagai and Oba) uses a static permittivity of 10.2.", "A DX centre isn't ruled out, since the search has missed that deep state of charge −1 in other such donors. Only the nearest neighbours are listed, so longer bonds may be left out.", "The remaining notes are on the crystal's structure and ground state.", "The gap in r²SCAN is typically 20 to 30% too narrow, by our tests."], "caution": "Some of these results are doubtful; see the notes after them.", "structure": {"cell": {"a": 5.58}, "sites": [["In", "1a", 0, 0, 0], ["Al", "3c", 0, 0.5, 0.5], ["P", "4e", 0.261, 0.261, 0.261]], "relaxed_in": "r²SCAN", "starting_structure": "an ordered model of a disordered alloy, made by putting other elements into a structure from the Materials Project or the Crystallography Open Database and relaxing it with the learned potential PET-OMat"}, "values": {"host_band_gap_eV": 2.41, "stable_charges": [1, 0], "transition_levels": [{"charges": "+1/0", "above_valence_band_eV": 2.33, "below_conduction_band_eV": 0.08, "kind": "shallow donor"}]}, "ground_state": {"method": "r²SCAN", "program": "our DFT code", "energy_above_hull_meV_per_atom": 12, "magnetic_order": "none"}, "notes_on_the_results": {"notes": ["VASP then relaxed the perfect cell and three of the defect's structures in HSE06, on the same lattice. The perfect cell's atoms moved by up to 0.01 Å, which gained 0.00 eV, and the defect's structures were given the same moves beforehand. The valence-band top is the perfect cell's highest level, moved by r²SCAN's step from its k-point to the true top, and the gap of 2.4 eV is HSE06's by our DFT code.", "With r²SCAN, VASP also relaxed the states that are stable or nearly so in a larger supercell, of 96 atoms whose images lie 13.7 Å apart, and corrected them likewise. That changed their energies by 0.00 eV at +1 and −0.01 eV at −1. HSE06 wasn't run in that cell, and its energies at those charges are given the same changes.", "As the Fermi level rises through the gap, the defect's charge goes from +1 to 0. (+1/0) is shallow: no deeper state of its electron was found, and a hydrogen-like model with a calculated band mass of 0.6 free-electron masses binds it by roughly 0.078 eV. No negative state was found to be stable in the gap (though the crossing (+1/−1) lies only 0.12 eV inside the conduction band).", "Counting from the valence-band top, the study from r²SCAN's energies, in the same gap, has (+1/0) shallow, about 0.078 eV from the conduction-band bottom by a hydrogen-like model.", "At a charge of +1, it has 4 P at 2.29 Å, where Al had 4 P at 2.38 Å.", "At a charge of −1 it can rearrange, but the best such structure that was found misses being stable by 0.31 eV where it comes nearest: it has 3 P at 2.28 to 2.33 Å, where Al had 4 P at 2.38 Å, and lies 1.3 Å off the site.", "In HSE06 some of the charge is in a band at a charge of 0, so that state is left out.", "The defect's own relaxation in HSE06 gained 0.00 eV at +1 and 0.01 eV at −1.", "These further numbers aren't settled. A state at a charge of 0 isn't counted, since some of the charge is in a band. If it is counted, then by HSE06's own states, at +1, 0 and −1, (+1/0) lies 0.02 eV inside the conduction band. The energy of so spread an electron depends on the cell. At its one k-point, the perfect crystal's lowest empty level lies 0.47 eV above the conduction-band bottom, and the electron gains up to 0.13 eV by exchange with itself.", "A shallow level's depth isn't the hybrid's own, since the model takes its mass and permittivity from the study in r²SCAN. HSE06 often makes so wide a gap too narrow, by a few tenths of an eV or, in the widest, by over 2 eV, so levels may lie further from one edge or both than is given, and one just inside the true gap may be missed."]}, "run_times": {"this_property": ["Our DFT code, r²SCAN single point (8 atoms, 54 k-points): 6 s on 4 vCPUs (AMD EPYC).", "Our DFT code, HSE06 single point (8 atoms, 54 k-points): 10 s on 16 vCPUs (AMD EPYC).", "Our DFT code, r²SCAN single point with band energies (8 atoms, 108 k-points, bands at 4 k-points): 5 s on 4 vCPUs (AMD EPYC).", "Our DFT code, r²SCAN DFPT Γ-point phonons, permittivity and Born charges with their ground state (8 atoms, 5×5×5 k-mesh, 5×5×5 k-mesh for the density and further k-points of its own for the field's response): 13 s on 16 vCPUs (AMD EPYC).", "pydefect, finite-size charge corrections, 12 runs: 2 s each on 4 vCPUs, summing to 24 s.", "Its runs, timed or not, include those on the perfect crystal, and the semilocal search for the defect's structures."]}}